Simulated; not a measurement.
{"formula": "ZnS", "space_group": "R3m", "property": "orbital make-up of the electronic states", "method": {"name": "r²SCAN, with Löwdin's projections of the states", "program": "our DFT code", "known_error": "In our tests on 61 crystals, our DFT code and VASP agreed within 0.05 eV on a centre and 1 point on a share nine times in ten, but another choice of orbitals often changes a share by 10 to 60% of itself, and typically moves a centre by 0.1 eV, or by 0.3 for an early metal's d and 0.7 for a metal's p."}, "notes": ["Our DFT code projects the states on free atoms' orbitals, made orthogonal by Löwdin's method, and our own script averages over energy, so counts and shares are approximate.", "A shell's centre is the mean energy of the middle 80% of its filled states, over all its element's atoms, and its marks are the means around their 10% and 90% points. Its count includes its share of the bonds, so a formally empty shell has one too.", "In our tests against measurement (in arXiv:1505.05245 and arXiv:2007.11150), r²SCAN put the d states of Zn and Cd 1.6 to 3.2 eV too high.", "Energies are from the valence-band top, and states are counted down to −17 eV. A shell may have gaps between its marks, so its centre is a mean and needn't be a level. Weight in a distant band can pull a mark far out, and the centre too.", "The shares of the highest filled and the lowest empty state are means over any states that are degenerate with them. Those within 0.3 eV can differ, since a flatter band nearby can outweigh that state.", "The remaining notes are on the crystal's structure and ground state.", "The gap in r²SCAN is typically 20 to 30% too narrow, by our tests."], "caution": "Some of these results are doubtful; see the notes after them.", "values": {"filled_shells": {"Zn 3d": {"electrons_per_atom": 10.0, "centre_eV": -6.13, "lower_mark_eV": -6.5, "upper_mark_eV": -5.2}, "S 3p": {"electrons_per_atom": 5.2, "centre_eV": -2.63, "lower_mark_eV": -5.8, "upper_mark_eV": -0.8}}, "shares_within_0.3_eV_of_the_valence_band_top_percent": {"S 3p": 88, "Zn 3d": 10, "the rest": 2}, "shares_within_0.3_eV_of_the_conduction_band_bottom_percent": {"S 3p": 5, "the rest": 95}, "shares_of_the_highest_filled_state_percent": {"S 3p": 89, "Zn 3d": 10, "the rest": 1}, "shares_of_the_lowest_empty_state_percent": {"the rest": 100}}, "structure": {"cell": {"a": 3.81, "c": 168.144}, "sites": [["Zn", "3a", 0, 0, 0], ["Zn", "3a", 0, 0, 0.0371], ["Zn", "3a", 0, 0, 0.0741], ["Zn", "3a", 0, 0, 0.1297], ["Zn", "3a", 0, 0, 0.1667], ["Zn", "3a", 0, 0, 0.2222], ["Zn", "3a", 0, 0, 0.2593], ["Zn", "3a", 0, 0, 0.3148], ["Zn", "3a", 0, 0, 0.3889], ["Zn", "3a", 0, 0, 0.4445], ["Zn", "3a", 0, 0, 0.5186], ["Zn", "3a", 0, 0, 0.5741], ["Zn", "3a", 0, 0, 0.6297], ["Zn", "3a", 0, 0, 0.6852], ["Zn", "3a", 0, 0, 0.7593], ["Zn", "3a", 0, 0, 0.8149], ["Zn", "3a", 0, 0, 0.8704], ["Zn", "3a", 0, 0, 0.9445], ["S", "3a", 0, 0, 0.0232], ["S", "3a", 0, 0, 0.0603], ["S", "3a", 0, 0, 0.1158], ["S", "3a", 0, 0, 0.1528], ["S", "3a", 0, 0, 0.2084], ["S", "3a", 0, 0, 0.2454], ["S", "3a", 0, 0, 0.301], ["S", "3a", 0, 0, 0.375], ["S", "3a", 0, 0, 0.4306], ["S", "3a", 0, 0, 0.5047], ["S", "3a", 0, 0, 0.5602], ["S", "3a", 0, 0, 0.6158], ["S", "3a", 0, 0, 0.6713], ["S", "3a", 0, 0, 0.7454], ["S", "3a", 0, 0, 0.801], ["S", "3a", 0, 0, 0.8565], ["S", "3a", 0, 0, 0.9306], ["S", "3a", 0, 0, 0.9861]], "relaxed_in": "r²SCAN", "starting_structure": "a calculated one from the Materials Project"}, "ground_state": {"method": "r²SCAN", "program": "our DFT code", "energy_above_hull_meV_per_atom": 0, "magnetic_order": "none"}, "notes_on_the_results": {"notes": ["The rest of the states lies in shells that aren't named, such as most elements' outer s, or in no orbital, as between the atoms. At the conduction-band bottom it is so large that the named shells are a poor description. Most metals' empty p shells aren't projected on, so their neighbours' counts and shares take in part of that weight."]}, "run_times": {"this_property": ["Our DFT code, r²SCAN single point with density of states (36 atoms, 8×8×8 k-mesh, 17×17×17 k-mesh for the density of states): 13 min on 16 vCPUs (AMD EPYC)."]}}